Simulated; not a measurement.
{"formula": "ZrCr2Al5", "space_group": "I4/mmm", "property": "relaxed structure and formation energy", "method": {"name": "r²SCAN", "program": "dft", "known_error": "On magnetic metals in our tests, it missed measured formation enthalpies by 0.08 eV per atom and volumes by 2% on average. Its competing phases and elements may have used any of our builds. Put on one zero, their energies agreed within 0.13 meV per atom in nine of ten, but about one magnetic run in fifty ended in another state."}, "notes": ["A learned potential took the relaxation's first steps, and DFT finished it. No distortion of lower symmetry was looked for, except any that an order of spins or orbitals brings, so the crystal may be unstable against one.", "The hull is built from a list of measured and predicted phases of these elements, in the same method. Most of those were relaxed by a learned potential and then loosely by DFT, which in a few left the potential's cell as it was.", "In our tests the cohesive energies of 22 transition metals missed by 0.4 eV per atom on average, and a compound carries its elements' errors in proportion.", "The states at the Fermi level are averaged over about 0.1 eV.", "A label such as Al1 counts that element's sites, in the structure's order.", "The formation energy is relative to ω-Zr (lower in r²SCAN than its usual form), antiferromagnetic bcc Cr and fcc Al.", "Our list of phases has no other structure of this formula, so none was compared.", "r²SCAN puts the magnetic metals Cr, Fe and Co too low in energy beside many of their compounds, so one that has been made can seem unstable, most of all where that element is among its competing phases. In our tests, the formation energies of CoSb, Co₂P, Zr₂Co, HfCo₂, FeGe, FeSi and Cr₃Si lay about 0.1 to 0.2 eV per atom above measured ones, but those of Pt's alloys with Cr or Fe (CrPt₃, FePt, FePt₃ and Fe₃Pt) lay about as far below.", "r²SCAN can give a metal moments that are too large, or that the real one lacks, and can choose the wrong order."], "values": {"formation_energy_eV_per_atom": -0.327, "energy_above_hull_meV_per_atom": 51, "cohesive_energy_eV_per_atom": 4.16, "band_gap_eV": 0.0, "states_at_fermi_level_per_eV_per_atom": 0.36, "unenhanced_sommerfeld_coefficient_mJ_per_K2_per_mol_of_atoms": 0.86, "density_g_per_cm3": 4.32, "volume_Å3_per_atom": 15.85, "magnetic_order": "antiferromagnetic", "kind_of_order_is_decided_in_this_method": true, "net_moment_μB_per_formula_unit": 0.0, "dimensions_of_bonding": 3, "is_polar": false, "nearest_neighbours_Å": {"Cr–Al": 2.62, "Zr–Al": 2.87}, "neighbours": {"Zr": "12 Al (4 at 2.87 and 8 at 2.93 Å) [cuboctahedron]", "Cr": "8 Al (4 at 2.62 and 4 at 2.73 Å) and 4 Cr at 2.87 Å [cuboctahedron]", "Al1": "4 Zr at 2.87 Å and 8 Al at 2.93 Å [cuboctahedron]", "Al2": "4 Cr (2 at 2.62 and 2 at 2.73 Å), 6 Al (4 at 2.87 and 2 at 2.93 Å) and 2 Zr at 2.93 Å [cuboctahedron]"}, "shortest_distances_of_other_pairs_Å": {"Zr–Cr": 3.78}, "lowest_mixture_of_other_formulas": [{"formula": "CrAl", "space_group": "Pm-3m", "share_of_atoms": 0.5, "formation_energy_eV_per_atom": -0.232, "structure_is_by_analogy": true}, {"formula": "ZrAl3", "space_group": "I4/mmm", "share_of_atoms": 0.5, "formation_energy_eV_per_atom": -0.525, "structure_is_from": "the Materials Project"}], "energy_above_that_mixture_meV_per_atom": 51}, "structure": {"cell": {"a": 4.053, "c": 15.437}, "sites": [["Zr", "2a", 0, 0, 0], ["Cr", "4e", 0, 0, 0.2446], ["Al", "2b", 0, 0, 0.5], ["Al", "8g", 0, 0.5, 0.1368]], "relaxed_in": "r²SCAN", "before_relaxation": {"source": "a calculated one from the Alexandria database", "space_group": "C2/m", "cell": {"a": 5.561, "b": 5.785, "c": 8.168, "beta": 109.08}, "sites": [["Zr", "2a", 0, 0, 0], ["Cr", "4i", 0.1964, 0, 0.4856], ["Al", "2b", 0, 0.5, 0], ["Al", "8j", 0.1093, 0.2662, 0.7173]]}}, "notes_on_the_results": {"notes": ["The crystal's relaxation began in space group C2/m with 8 atoms in the primitive cell, and ended within 0.03 Å of the higher symmetry of space group I4/mmm."]}, "run_times": {"relaxation_and_ground_state": ["The learned potential PET-OMat, first guess at the structure, which DFT may not use (8 atoms): 8 s on 4 vCPUs (AMD EPYC).", "r²SCAN single point, 5 runs (8 atoms, spin-polarised): from 13 s to 36 s (both of those: 243 k-points, light settings) on 4 vCPUs (Intel Xeon), summing to 1.8 min.", "r²SCAN single point, 8 runs (spin-polarised, light settings): from 10 s (16 atoms, 144 k-points) to 40 s (32 atoms, 72 k-points) on 16 vCPUs (Intel Xeon), summing to 2.2 min.", "r²SCAN relaxation, 6 runs (spin-polarised): from 28 s (8 atoms, 324 k-points, 6 steps) to 62 s (8 atoms, 845 k-points, 5 steps) on 16 vCPUs (Intel Xeon), summing to 4.1 min.", "r²SCAN single point with band energies (8 atoms, 845 k-points, bands at 496 k-points, spin-polarised): 56 s on 16 vCPUs (Intel Xeon).", "Together these used 2.1 vCPU-hours."]}}